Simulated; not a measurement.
{"formula": "La2ScAu3Ga4", "space_group": "P-4m2", "property": "electric field gradients and quadrupole couplings", "method": {"name": "r²SCAN", "program": "dft", "known_error": "These runs use's own PAW data, which differ from the ground state's."}, "notes": ["The gradients are for atoms at rest. Vzz is the tensor's principal value of largest size. A coupling is the size of eQVzz/h, for the isotope's tabulated quadrupole moment Q (Stone, IAEA, INDC(NDS)-0833, 2021). A site's number counts its element's sites in the structure's order.", "Spin–orbit coupling is left out, which can move the gradients at and beside Au. In our tests it moved some heavy elements' by next to nothing, and Bi's in Bi₂Se₃ by over half."], "caution": "Some of these results are doubtful; see the notes after them.", "structure": {"cell": {"a": 4.337, "c": 11.391}, "sites": [["La", "2g", 0, 0.5, 0.2583], ["Sc", "1a", 0, 0, 0], ["Au", "1b", 0.5, 0.5, 0], ["Au", "2g", 0, 0.5, 0.6274], ["Ga", "1c", 0.5, 0.5, 0.5], ["Ga", "1d", 0, 0, 0.5], ["Ga", "2g", 0, 0.5, 0.8512]], "relaxed_in": "r²SCAN", "starting_structure": "a calculated one from the Alexandria database"}, "values": {"sites": {"La": {"Vzz_1e21_V_per_m2": 9.05, "asymmetry": 0.74, "isotope": "139La", "quadrupole_coupling_size_MHz": 45.1, "highest_NQR_line_MHz": 9.09}, "Sc": {"Vzz_1e21_V_per_m2": -0.83, "asymmetry": 0.0, "isotope": "45Sc", "quadrupole_coupling_size_MHz": 4.43, "highest_NQR_line_MHz": 0.95}, "Au1": {"Vzz_1e21_V_per_m2": 0.6, "asymmetry": 0.0, "Vzz_axis": "along c", "isotope": "197Au", "quadrupole_coupling_size_MHz": 7.91, "highest_NQR_line_MHz": 3.95}, "Au2": {"Vzz_1e21_V_per_m2": -2.93, "asymmetry": 0.63, "Vzz_axis": "along c (towards a neighbouring Ga)", "isotope": "197Au", "quadrupole_coupling_size_MHz": 38.8, "highest_NQR_line_MHz": 20.6}, "Ga1": {"Vzz_1e21_V_per_m2": -4.35, "asymmetry": 0.0, "isotope": "69Ga", "quadrupole_coupling_size_MHz": 18.0, "highest_NQR_line_MHz": 9.0}, "Ga2": {"Vzz_1e21_V_per_m2": -4.76, "asymmetry": 0.0, "isotope": "69Ga", "quadrupole_coupling_size_MHz": 19.7, "highest_NQR_line_MHz": 9.84}, "Ga3": {"Vzz_1e21_V_per_m2": -6.0, "asymmetry": 0.8, "isotope": "69Ga", "quadrupole_coupling_size_MHz": 24.8, "highest_NQR_line_MHz": 13.7}}}, "ground_state": {"method": "r²SCAN", "program": "dft", "energy_above_hull_meV_per_atom": 76, "magnetic_order": "none"}, "notes_on_the_results": {"notes": ["At Au1, a coarser mesh of k-points changes the gradient by 10%.", "By Löwdin's projections in the DFT code, Au1's d orbitals hold 9.54 electrons, and dxy + dx²−y² − (dxz + dyz)/2 − dz² is 0.00, with z along the axis of Vzz; Au2's d orbitals hold 9.52 electrons, and dxy + dx²−y² − (dxz + dyz)/2 − dz² is −0.01, with z along the axis of Vzz. These counts move charge from anions to cations, so they compare only between sites with like neighbours, and to about 0.03 electron. A positive imbalance makes Vzz more positive, but uneven p orbitals, which aren't counted, often outweigh it.", "The gradient at Au1 and Au2 is less sure than the known error says. Those of linear gold(I) were 11 to 38% too small, and those of square-planar gold(III) up to 1.9 mm/s off, most of all where the measured one is near zero.", "At La, Sc, Ga1, Ga2 and Ga3, a coarser mesh of k-points may change the gradient by up to a quarter, or by 0.04 × 10²¹ V/m² where it is small."]}, "run_times": {"this_property": ["r²SCAN single point with electric field gradients (10 atoms, 1,960 k-points): 3.4 min on 4 vCPUs (Intel Xeon).", "r²SCAN single point with electric field gradients on a coarser k-mesh as a check (10 atoms, 864 k-points): 74 s on 4 vCPUs (Intel Xeon).", "r²SCAN single point (10 atoms, 384 k-points): 64 s on 4 vCPUs (Intel Xeon).", "Together these used 23 vCPU-minutes."]}}